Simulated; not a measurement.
{"formula": "Sr7In3N2", "space_group": "Cmmm", "property": "orbital make-up of the electronic states", "method": {"name": "r²SCAN, with Löwdin's projections of the states", "program": "our DFT code", "known_error": "In our tests on 61 crystals, our DFT code and VASP agreed within 0.05 eV on a centre and 1 point on a share nine times in ten, but another choice of orbitals often changes a share by 10 to 60% of itself, and typically moves a centre by 0.1 eV, or by 0.3 for an early metal's d and 0.7 for a metal's p."}, "notes": ["Our DFT code projects the states on free atoms' orbitals, made orthogonal by Löwdin's method, and our own script averages over energy, so counts and shares are approximate.", "A shell's centre is the mean energy of the middle 80% of its filled states, over all its element's atoms, and its marks are the means around their 10% and 90% points. Its count includes its share of the bonds, so a formally empty shell has one too.", "What a shell has below the lowest energy that is counted, as in the 2s bands of N, O and F, is left out, so its count can be short.", "Energies are from the Fermi level, and states are counted down to −12 eV, or −17 for In 5s. A shell may have gaps between its marks, so its centre is a mean and needn't be a level. Weight in a distant band can pull a mark far out, and the centre too.", "Densities of states are of both spins, and are converged to about 5%, except beside narrow peaks and in dips. Those at the Fermi level are averaged over about 0.1 eV, so beside a steep edge they take in its tail.", "The rest of the states lies in shells that aren't named, such as most elements' outer s, or in no orbital, as between the atoms. Most metals' empty p shells aren't projected on, so their neighbours' counts and shares take in part of that weight.", "The empty d shell of Sr is projected on for the shares, and not for the counts.", "The d shell of Sr is wide enough to take in part of the neighbours' states, so its weight at the Fermi level can be too high.", "These states are calculated without spin–orbit coupling, which would split In 5p."], "caution": "The crystal's structure or ground state is in some doubt; see the notes after the results.", "structure": {"cell": {"a": 5.222, "b": 26.263, "c": 5.244}, "sites": [["Sr", "2a", 0, 0, 0], ["Sr", "4i", 0, 0.1978, 0], ["Sr", "4i", 0, 0.398, 0], ["Sr", "4j", 0, 0.1005, 0.5], ["In", "2c", 0.5, 0, 0.5], ["In", "4j", 0, 0.2879, 0.5], ["N", "4i", 0, 0.1035, 0]], "relaxed_in": "r²SCAN", "starting_structure": "a calculated one, made by putting other elements into a structure from the Materials Project or the Crystallography Open Database and relaxing it with the learned potential PET-OMat"}, "values": {"filled_shells": {"In 5s": {"electrons_per_atom": 1.6, "centre_eV": -4.95, "lower_mark_eV": -6.1, "upper_mark_eV": -3.1}, "In 5p": {"electrons_per_atom": 3.0, "centre_eV": -0.87, "lower_mark_eV": -2.7, "upper_mark_eV": -0.2}, "N 2p": {"electrons_per_atom": 4.9, "centre_eV": -1.43, "lower_mark_eV": -2.2, "upper_mark_eV": -0.7}}, "states_at_the_fermi_level_per_eV_per_atom": 0.5, "mean_states_per_eV_per_atom_in_ranges_from_the_fermi_level": {"−1.5 to 0 eV": 0.83, "−0.3 to 0 eV": 0.62, "0 to 0.3 eV": 0.44, "0 to 1.5 eV": 0.28}, "shares_at_the_fermi_level_percent": {"In 5p": 51, "Sr 4d": 40, "N 2p": 3, "In 5s": 1, "the rest": 5}, "states_at_the_fermi_level_per_eV_per_atom_of_its_element": {"Sr 4d": 0.35, "In 5s": 0.018, "In 5p": 1.03, "N 2p": 0.095}}, "ground_state": {"method": "r²SCAN", "program": "our DFT code", "energy_above_hull_meV_per_atom": 19, "magnetic_order": "antiferromagnetic"}, "notes_on_the_results": {"notes": ["Within 1.5 eV of the Fermi level the density of states, per eV and atom and averaged over about 0.1 eV, is highest (1.32) at −0.90 eV. It stays above half of that from −1.28 to −0.33 eV. Within 1.5 eV of the Fermi level it is lowest (0.055) at +0.90 eV.", "The remaining notes are on the crystal's structure and ground state.", "DFT often gives a metal weak moments that the real one lacks, so this one's may not be real.", "Against the structure on which the magnetic orders were first compared, the lowest one's relaxation shifts atoms by up to 0.05 Å."]}, "run_times": {"this_property": ["Our DFT code, r²SCAN single point with density of states, with its SCF unconverged, 2 runs (24 atoms, 196 k-points, 1,183-point k-mesh for the density of states, spin-polarised): 7.2 to 11 min each on 16 vCPUs.", "Our DFT code, r²SCAN single point with density of states, 2 runs (24 atoms, 196 k-points, 1,183-point k-mesh for the density of states, spin-polarised): 6.0 to 7.4 min each on 32 vCPUs (AMD EPYC).", "Our DFT code, r²SCAN single point with density of states, 4 runs (24 atoms, 605 k-points, 1,183-point k-mesh for the density of states, spin-polarised): 11 to 24 min each on 16 vCPUs, summing to 61 min.", "Together these used 28 vCPU-hours.", "Of these, the runs added for the analysis of the shells (methods run: r²SCAN) used 13 vCPU-hours.", "Of these, the runs added for the analysis of the Fermi level (methods run: r²SCAN) used 16 vCPU-hours.", "A calculation may also rest on runs that weren't added for it."]}}